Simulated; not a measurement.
{"formula": "C16H12N2O6Zn", "space_group": "P-1", "property": "electric field gradients and quadrupole couplings", "method": {"name": "r²SCAN+rVV10", "program": "dft", "known_error": "In our tests on 74 crystals, 83 quadrupole couplings of various elements lay typically 10% from the measured ones, and within 25% four times in five, though small ones can be far off."}, "notes": ["The gradients are for atoms at rest. Vzz is the tensor's principal value of largest size. A coupling is the size of eQVzz/h, for the isotope's tabulated quadrupole moment Q (Stone, IAEA, INDC(NDS)-0833, 2021). A site's number counts its element's sites in the structure's order.", "Our tests had no ²H, and no ¹⁴N in a molecule. Where water or a CH₃, NH₃ or NH₄ group turns, a measured coupling is an average, and can be far smaller.", "The remaining notes are on the crystal's structure and ground state.", "The gap in r²SCAN+rVV10 is typically 20 to 30% too narrow, by our tests."], "caution": "Some of these results are doubtful; see the notes after them.", "structure": {"cell": {"a": 7.927, "b": 7.726, "c": 13.047, "alpha": 101.8, "beta": 102.77, "gamma": 97.38}, "sites": [["N", "2i", 0.0452, 0.4791, 0.2783], ["N", "2i", 0.2153, 0.2881, 0.153], ["H", "2i", -0.0385, 0.3789, 0.5723], ["H", "2i", 0.0231, 0.1136, 0.8432], ["H", "2i", 0.2546, 0.767, 0.1364], ["H", "2i", 0.264, 0.3201, 0.6356], ["H", "2i", 0.2679, 0.9717, 0.7323], ["H", "2i", 0.32, 0.0706, 0.9316], ["H", "2i", 0.4192, 0.6131, 0.0181], ["H", "2i", 0.4247, 0.4392, 0.8286], ["H", "2i", 0.4322, 0.1783, 0.1328], ["H", "2i", 0.4502, 0.084, 0.7334], ["H", "2i", 0.4295, 0.6615, 0.5755], ["H", "2i", 0.4473, 0.7965, 0.6891], ["Zn", "2i", 0.2819, 0.3841, 0.3213], ["C", "2i", -0.0225, 0.2542, 0.9933], ["C", "2i", 0.0187, 0.0386, 0.4671], ["C", "2i", 0.0379, 0.5853, 0.827], ["C", "2i", 0.0346, 0.4279, 0.6565], ["C", "2i", 0.0642, 0.1315, 0.3878], ["C", "2i", 0.055, 0.3165, 0.1055], ["C", "2i", 0.0765, 0.1646, 0.9298], ["C", "2i", 0.196, 0.7177, 0.0501], ["C", "2i", 0.2091, 0.5593, 0.8715], ["C", "2i", 0.204, 0.3944, 0.6928], ["C", "2i", 0.2864, 0.6308, 0.9847], ["C", "2i", 0.2412, 0.1394, 0.979], ["C", "2i", 0.2917, 0.4611, 0.8002], ["C", "2i", 0.3056, 0.2015, 0.0914], ["C", "2i", 0.426, 0.7497, 0.3957], ["C", "2i", 0.4793, 0.9263, 0.4696], ["O", "2i", 0.035, 0.9083, 0.7053], ["O", "2i", 0.2054, 0.2476, 0.4224], ["O", "2i", 0.3798, 0.6204, 0.4364], ["O", "2i", 0.3959, 0.9818, 0.7561], ["O", "2i", 0.4264, 0.7335, 0.2987], ["O", "2i", 0.4738, 0.6795, 0.6543]], "relaxed_in": "r²SCAN+rVV10", "starting_structure": "a measured one from the Crystallography Open Database"}, "values": {"sites": {"N1": {"Vzz_1e21_V_per_m2": -7.27, "asymmetry": 0.13, "Vzz_axis": "at 58° to its shortest bond (to C)", "isotope": "14N", "quadrupole_coupling_size_MHz": 3.59, "highest_NQR_line_MHz": 2.81}, "N2": {"Vzz_1e21_V_per_m2": -6.51, "asymmetry": 0.06, "Vzz_axis": "at 57° to its shortest bond (to C)", "isotope": "14N", "quadrupole_coupling_size_MHz": 3.22, "highest_NQR_line_MHz": 2.46}, "H1": {"Vzz_1e21_V_per_m2": 2.81, "asymmetry": 0.06, "isotope": "2H", "quadrupole_coupling_size_MHz": 0.194, "highest_NQR_line_MHz": 0.149}, "H2": {"Vzz_1e21_V_per_m2": 2.71, "asymmetry": 0.04, "isotope": "2H", "quadrupole_coupling_size_MHz": 0.187, "highest_NQR_line_MHz": 0.142}, "H3": {"Vzz_1e21_V_per_m2": 2.76, "asymmetry": 0.07, "isotope": "2H", "quadrupole_coupling_size_MHz": 0.191, "highest_NQR_line_MHz": 0.147}, "H4": {"Vzz_1e21_V_per_m2": 2.89, "asymmetry": 0.05, "isotope": "2H", "quadrupole_coupling_size_MHz": 0.199, "highest_NQR_line_MHz": 0.152}, "H5": {"Vzz_1e21_V_per_m2": 3.4, "asymmetry": 0.1, "isotope": "2H", "quadrupole_coupling_size_MHz": 0.235, "highest_NQR_line_MHz": 0.182}, "H6": {"Vzz_1e21_V_per_m2": 2.76, "asymmetry": 0.06, "isotope": "2H", "quadrupole_coupling_size_MHz": 0.191, "highest_NQR_line_MHz": 0.146}, "H7": {"Vzz_1e21_V_per_m2": 2.9, "asymmetry": 0.07, "isotope": "2H", "quadrupole_coupling_size_MHz": 0.201, "highest_NQR_line_MHz": 0.154}, "H8": {"Vzz_1e21_V_per_m2": 2.84, "asymmetry": 0.04, "isotope": "2H", "quadrupole_coupling_size_MHz": 0.196, "highest_NQR_line_MHz": 0.149}, "H9": {"Vzz_1e21_V_per_m2": 2.7, "asymmetry": 0.08, "isotope": "2H", "quadrupole_coupling_size_MHz": 0.187, "highest_NQR_line_MHz": 0.144}, "H10": {"Vzz_1e21_V_per_m2": 3.41, "asymmetry": 0.11, "isotope": "2H", "quadrupole_coupling_size_MHz": 0.236, "highest_NQR_line_MHz": 0.183}, "H11": {"Vzz_1e21_V_per_m2": 3.23, "asymmetry": 0.13, "isotope": "2H", "quadrupole_coupling_size_MHz": 0.223, "highest_NQR_line_MHz": 0.174}, "H12": {"Vzz_1e21_V_per_m2": 2.83, "asymmetry": 0.14, "isotope": "2H", "quadrupole_coupling_size_MHz": 0.196, "highest_NQR_line_MHz": 0.154}, "Zn": {"Vzz_1e21_V_per_m2": 4.88, "asymmetry": 0.5, "isotope": "67Zn", "quadrupole_coupling_size_MHz": 14.4, "highest_NQR_line_MHz": 4.13}, "C1": {"Vzz_1e21_V_per_m2": 2.85, "asymmetry": 0.14}, "C2": {"Vzz_1e21_V_per_m2": -2.39, "asymmetry": 0.62}, "C3": {"Vzz_1e21_V_per_m2": 2.15, "asymmetry": 0.9}, "C4": {"Vzz_1e21_V_per_m2": 3.23, "asymmetry": 0.68}, "C5": {"Vzz_1e21_V_per_m2": 2.91, "asymmetry": 0.24}, "C6": {"Vzz_1e21_V_per_m2": 2.31, "asymmetry": 1.0}, "C7": {"Vzz_1e21_V_per_m2": 4.17, "asymmetry": 0.14}, "C8": {"Vzz_1e21_V_per_m2": 3.09, "asymmetry": 0.35}, "C9": {"Vzz_1e21_V_per_m2": 2.85, "asymmetry": 0.12}, "C10": {"Vzz_1e21_V_per_m2": 3.43, "asymmetry": 0.15}, "C11": {"Vzz_1e21_V_per_m2": 2.67, "asymmetry": 0.43}, "C12": {"Vzz_1e21_V_per_m2": 3.08, "asymmetry": 0.15}, "C13": {"Vzz_1e21_V_per_m2": 3.67, "asymmetry": 0.18}, "C14": {"Vzz_1e21_V_per_m2": 3.37, "asymmetry": 0.74}, "C15": {"Vzz_1e21_V_per_m2": 2.98, "asymmetry": 0.21}, "C16": {"Vzz_1e21_V_per_m2": -2.28, "asymmetry": 0.57}, "O1": {"Vzz_1e21_V_per_m2": -13.3, "asymmetry": 0.39, "isotope": "17O", "quadrupole_coupling_size_MHz": 8.25, "highest_NQR_line_MHz": 2.41}, "O2": {"Vzz_1e21_V_per_m2": -10.4, "asymmetry": 0.96, "isotope": "17O", "quadrupole_coupling_size_MHz": 6.44, "highest_NQR_line_MHz": 1.71}, "O3": {"Vzz_1e21_V_per_m2": 10.2, "asymmetry": 0.85, "isotope": "17O", "quadrupole_coupling_size_MHz": 6.28, "highest_NQR_line_MHz": 1.7}, "O4": {"Vzz_1e21_V_per_m2": -12.5, "asymmetry": 0.88, "isotope": "17O", "quadrupole_coupling_size_MHz": 7.72, "highest_NQR_line_MHz": 2.08}, "O5": {"Vzz_1e21_V_per_m2": -12.9, "asymmetry": 0.42, "isotope": "17O", "quadrupole_coupling_size_MHz": 7.97, "highest_NQR_line_MHz": 2.32}, "O6": {"Vzz_1e21_V_per_m2": -12.7, "asymmetry": 0.65, "isotope": "17O", "quadrupole_coupling_size_MHz": 7.89, "highest_NQR_line_MHz": 2.21}}}, "ground_state": {"method": "r²SCAN+rVV10", "program": "dft", "energy_above_hull_meV_per_atom": 225, "magnetic_order": "none"}, "notes_on_the_results": {"notes": ["By Löwdin's projections, N1's p orbital along the axis of Vzz holds 1.59 electrons, and the two across it 1.19 each on average; N2's p orbital along the axis of Vzz holds 1.58 electrons, and the two across it 1.20 each on average. These counts move charge from anions to cations, so they compare only between sites with like neighbours, and to about 0.03 electron. In our tests such counts followed large changes of a gradient, but not always those of about 10%.", "Where the asymmetry is near 1, Vzz's sign and axis say little."]}, "run_times": {"this_property": ["r²SCAN+rVV10 single point with electric field gradients (74 atoms, 64 k-points): 43 s on 16 vCPUs (AMD EPYC).", "r²SCAN+rVV10 single point (74 atoms, 64 k-points): 72 s on 16 vCPUs (AMD EPYC).", "Together these used 31 vCPU-minutes."]}}